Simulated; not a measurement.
{"formula": "Ag2(SH)Cl", "space_group": "P4mm", "property": "refractive index and optical absorption", "method": {"name": "r²SCAN+rVV10 by independent particles, moved to HSE06's gap, without excitons, local fields, phonons or spin–orbit coupling", "program": "dft", "known_error": "In our tests on 54 crystals with direct gaps over 1.2 eV, it missed the refractive index measured below the gap by 3% on average, while Abbe numbers were about a quarter too high, and absorption near the edge was often only half the measured."}, "notes": ["Local fields would lower the index and the absorption most for light polarised perpendicular to its layers. In our tests on four layered semiconductors, that index less the one within the layers was 0.2 to 0.6 too high, so a large birefringence may be half the real one, and a small one many times too small or of the wrong sign.", "The onsets share the error of HSE06's gap. In our tests on 80 compounds of Cu or Ag, HSE06 missed the measured gap by 0.35 eV on average, and was usually too narrow.", "Coordinates of k are in the reciprocal axes of the conventional cell.", "The remaining notes are on the crystal's structure and ground state.", "r²SCAN+rVV10 puts Cu's and Ag's filled d levels too high, so such a compound's gap is typically 0.6 to 1.1 eV too narrow, and can close."], "caution": "Some of these results are doubtful; see the notes after them.", "structure": {"cell": {"a": 4.885, "c": 3.796}, "sites": [["Ag", "2c", 0.5, 0, 0], ["H", "1a", 0, 0, 0.4865], ["S", "1a", 0, 0, 0.1327], ["Cl", "1b", 0.5, 0.5, 0.6001]], "relaxed_in": "r²SCAN+rVV10", "starting_structure": "a calculated one from the Alexandria database"}, "values": {"refractive_index_at_long_wavelengths": 2.18, "electronic_permittivity": 4.76, "refractive_index_at_589_nm": 2.26, "refractive_index_at_589_nm_by_polarisation": {"across c": 2.31, "along c": 2.16}, "birefringence_at_long_wavelengths": 0.131, "birefringence_at_589_nm": 0.152, "abbe_number": null, "onset_of_direct_absorption_at_1_per_μm_eV": 3.9, "onset_above_band_gap_eV": 1.61, "onset_of_direct_absorption_at_10_per_μm_eV": 4.21, "direct_absorption_at_589_nm_per_μm": 0, "efficiency_of_an_ideal_solar_cell_0.5_μm_thick_by_direct_absorption_percent": 0.0}, "ground_state": {"method": "r²SCAN+rVV10", "program": "dft", "energy_above_hull_meV_per_atom": 37, "magnetic_order": "none"}, "notes_on_the_results": {"notes": ["Every transition is moved up by 0.90 eV, which makes the least direct gap 3.88 eV, as in HSE06. The band gap in HSE06 is 2.29 eV, and without phonons nothing is absorbed between the two.", "The transition across r²SCAN+rVV10's least direct gap, at a point near k = (0, 0, 0.05), is weak: its Kane energy 2|p|²/m is 0.82 eV, as a mean over polarisations (0.00 across c and 2.5 along c). The first transition at that point whose mean Kane energy is 1 eV or more lies 0.15 eV higher.", "Some polarisation reaches 1 per μm at 3.88 eV, and at 4.00 eV all of them do, a spread of 0.12 eV. By axis, it is first reached at 4.00 eV across c and 3.88 eV along c.", "Up to 11 eV, the mean ε₂, smoothed by 0.1 eV, has peaks of 7.5 at 5.6 eV and 5.5 at 8.8 eV.", "The mean index rises by 0.0625 from 656 to 486 nm, for an Abbe number of 20.2, which doesn't count, since with phonons the crystal would absorb some of that light across its indirect gap.", "Sunlight (AM1.5G) offers 9.1 mA/cm² above the band gap of 2.29 eV, of which a film 500 nm thick on a mirror, with no reflection at its front, absorbs 0.0 by direct transitions. With only the radiative loss of a perfect absorber with that gap, a film's efficiency would be 0.0%. With so indirect a gap a real film also absorbs with a phonon's help, as silicon does, and could be far more efficient.", "Spin–orbit coupling, which is left out, narrows the band gap by 0.07 eV, and may move the onsets by as much.", "The remaining notes are on the crystal's structure and ground state.", "The crystal's relaxation moved far from the starting structure."]}, "run_times": {"this_property": ["HSE06 single point with band energies (5 atoms, 108 k-points, bands at 2 k-points): 14 s on 16 vCPUs (Intel Xeon).", "r²SCAN+rVV10 single point with independent-particle optics (5 atoms, 160 k-points, 80-point k-mesh for the optics, 45 bands, k·p interpolation between the k-points): 32 s on 4 vCPUs (Intel Xeon).", "r²SCAN+rVV10 single point with independent-particle optics (5 atoms, 160 k-points, 1 k-point for the optics, 10 empty bands): 14 s on 4 vCPUs (Intel Xeon).", "Together these used 6.8 vCPU-minutes."]}}